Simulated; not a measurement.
{"formula": "Pd5InAl", "space_group": "P4/mmm", "property": "relaxed structure and formation energy", "method": {"name": "r²SCAN", "program": "dft", "known_error": "On alloys and other crystals with few anions or none in our tests, it missed measured formation enthalpies by 0.05 eV per atom and volumes by 1.5% on average. Its competing phases and elements may have used any of our builds. Put on one zero, their energies agreed within 0.13 meV per atom in nine of ten, but about one magnetic run in fifty ended in another state."}, "notes": ["A learned potential took the relaxation's first steps, and DFT finished it. No distortion of lower symmetry was looked for, except any that an order of spins or orbitals brings, so the crystal may be unstable against one.", "The hull is built from a list of measured and predicted phases of these elements, in the same method. Most of those were relaxed by a learned potential and then loosely by DFT, which in a few left the potential's cell as it was.", "In our tests the cohesive energies of 22 transition metals missed by 0.4 eV per atom on average, and a compound carries its elements' errors in proportion.", "The states at the Fermi level are averaged over about 0.1 eV.", "A label such as Pd1 counts that element's sites, in the structure's order.", "The formation energy is relative to fcc Pd (ferromagnetic in r²SCAN, unlike the real metal; the moments lower that metal by about 10 meV per Pd atom), tetragonal In and fcc Al.", "Our list of phases has no other structure of this formula, so none was compared."], "structure": {"cell": {"a": 4.082, "c": 6.75}, "sites": [["Pd", "1a", 0, 0, 0], ["Pd", "4i", 0, 0.5, 0.2873], ["In", "1c", 0.5, 0.5, 0], ["Al", "1b", 0, 0, 0.5]], "relaxed_in": "r²SCAN", "before_relaxation": {"source": "a calculated one from the Alexandria database", "space_group": "P4/mmm", "cell": {"a": 4.131, "c": 6.79}, "sites": [["Pd", "1a", 0, 0, 0], ["Pd", "4i", 0, 0.5, 0.287], ["In", "1c", 0.5, 0.5, 0], ["Al", "1b", 0, 0, 0.5]]}}, "values": {"formation_energy_eV_per_atom": -0.555, "energy_above_hull_meV_per_atom": 87, "cohesive_energy_eV_per_atom": 4.34, "band_gap_eV": 0.0, "states_at_fermi_level_per_eV_per_atom": 0.31, "unenhanced_sommerfeld_coefficient_mJ_per_K2_per_mol_of_atoms": 0.73, "density_g_per_cm3": 9.95, "volume_Å3_per_atom": 16.07, "magnetic_order": "none", "dimensions_of_bonding": 3, "is_polar": false, "nearest_neighbours_Å": {"Pd–Al": 2.5, "Pd–In": 2.82, "Pd–Pd": 2.82}, "neighbours": {"Pd1": "8 Pd at 2.82 Å and 4 In at 2.89 Å [cuboctahedron]", "Pd2": "2 Al at 2.50 Å (110° apart), 7 Pd (2 at 2.82, 1 at 2.87 and 4 at 2.89 Å) and 2 In at 2.82 Å", "In": "12 Pd (8 at 2.82 and 4 at 2.89 Å) [cuboctahedron]", "Al": "8 Pd at 2.50 Å [cube]"}, "lowest_mixture_of_other_formulas": [{"formula": "Pd3In", "space_group": "I4/mmm", "share_of_atoms": 0.571, "formation_energy_eV_per_atom": -0.503, "structure_is_from": "the Materials Project"}, {"formula": "Pd2Al", "space_group": "Pnma", "share_of_atoms": 0.429, "formation_energy_eV_per_atom": -0.828, "structure_is_from": "the Materials Project"}], "energy_above_that_mixture_meV_per_atom": 87}, "notes_on_the_results": {"notes": ["No lower state came from starting with parallel spins."]}, "run_times": {"relaxation_and_ground_state": ["The learned potential PET-MAD, first guess at the structure, which DFT may not use (7 atoms): 10 s on 4 vCPUs (Intel Xeon).", "r²SCAN single point, 5 runs (7 atoms): from 9 s (294 k-points, light settings) to 17 s (720 k-points) on 4 vCPUs (Intel Xeon), summing to 59 s.", "r²SCAN relaxation (7 atoms, 384 k-points, 7 steps): 20 s on 4 vCPUs (Intel Xeon).", "r²SCAN relaxation (7 atoms, 720 k-points, 6 steps): 13 s on 16 vCPUs (Intel Xeon).", "r²SCAN single point with band energies (7 atoms, 384 k-points, bands at 193 k-points): 12 s on 4 vCPUs (Intel Xeon).", "Together these used 10 vCPU-minutes."]}}